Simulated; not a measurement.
{"formula": "ScTaO4", "space_group": "P2/c", "property": "point defect", "of": {"defect": "O vacancy", "site": ["O", "4g", 0.2824, 0.3932, 0.0646]}, "method": {"name": "HSE06 supercell at one k-point, with the atoms relaxed from where r²SCAN left them after a search in PBEsol, and corrected for its size, with r²SCAN's changes of energy in a larger supercell of 240 atoms", "program": "VASP 6.6.1, with our DFT code for the band gap and the permittivities, and pydefect 0.10.1 for the correction", "known_error": "Seven anion vacancies' levels were 0.5 eV from measured ones on average; those tests had no larger supercell and no relaxation in the hybrid."}, "notes": ["A charge more negative than −2 would be unusual for this defect, and isn't counted.", "An element's sites are numbered in the order in which the structure lists them.", "In such a compound of Ta, HSE06's gap may be too wide as well as too narrow, and the levels' depths err with it.", "The remaining notes are on the crystal's structure and ground state.", "In a wide-gap oxide of Ti, V, Nb, Ta, Mo or W, the gap in r²SCAN is typically 0 to 15% below the measured edge of absorption, by our tests."], "caution": "Some of these results are doubtful; see the notes after them.", "values": {"host_band_gap_eV": 5.82, "stable_charges": [2, 1, 0, -1], "further_charges_may_be_stable": true, "transition_levels": [{"charges": "+2/+1", "above_valence_band_eV": 3.8, "below_conduction_band_eV": 2.02}, {"charges": "+1/0", "above_valence_band_eV": 4.04, "below_conduction_band_eV": 1.78}, {"charges": "0/-1", "above_valence_band_eV": 5.23, "below_conduction_band_eV": 0.59}], "capture_of_a_carrier": {"charge_before": 1, "captures": "hole", "zero_phonon_line_eV": 3.8, "relaxation_energy_eV": 1.28, "mean_phonon_energy_meV": 56, "huang_rhys_factor": 23.1, "classical_barrier_to_nonradiative_capture_eV": 1.24, "emission_peak_if_radiative_eV": 2.52, "emission_width_at_300_K_eV": 0.71}}, "structure": {"cell": {"a": 4.806, "b": 5.69, "c": 5.111, "beta": 91.41}, "sites": [["Sc", "2e", 0, 0.177, 0.25], ["Ta", "2f", 0.5, 0.6777, 0.25], ["O", "4g", 0.2358, 0.1159, 0.5944], ["O", "4g", 0.2824, 0.3932, 0.0646]], "relaxed_in": "r²SCAN", "starting_structure": "a calculated one from the Materials Project"}, "ground_state": {"method": "r²SCAN", "program": "our DFT code", "energy_above_hull_meV_per_atom": 0, "magnetic_order": "none"}, "notes_on_the_results": {"notes": ["Charges from +2 to −4 were calculated, in a supercell of 96 atoms whose images lie 11.2 Å apart. There, at one mean-value k-point, away from Γ, VASP relaxed 30 defect structures with PBEsol, and then, with r²SCAN, the best at each charge that the defect held. A relaxation stops, often at its first step in the second functional, once it is predicted to gain under 4 meV more in the first or 8 meV in the second, and that gain is counted. One that runs out of steps may have up to 50 meV left. The size correction (after Kumagai and Oba) uses a static permittivity of 19 to 28 by axis. Each of two sites of O had its own search through the charges. The numbers here are for the site O2, on which the defect costs least in r²SCAN, to within 0.1 eV, in mid-gap.", "VASP then relaxed the perfect cell and seven of the defect's structures in HSE06, on the same lattice. The perfect cell's atoms moved by up to 0.01 Å, which gained 0.06 eV, and the defect's structures were given the same moves beforehand. The valence-band top is the perfect cell's highest level, moved by r²SCAN's step from its k-point to the true top. The gap of 5.82 eV is HSE06's by our DFT code on r²SCAN's structure, plus the 0.02 eV by which relaxing widened it at the cell's k-point. These values leave out spin–orbit coupling, which hardly changes the ground state's gap.", "The study in r²SCAN has these doubts. At a charge of −3, but for the move of the conduction-band bottom to HSE06's, electrons are bound hardly more deeply than in the perfect crystal, if at all, and may lie on the host. So that charge isn't counted. Whether a charge more negative than −1 is stable isn't known, since that turns on an energy that this method can't give. The hybrid started only from its structures, so a level beside a charge of −3 isn't settled here either.", "At a charge of −2 it was run only without spin, between two states that have spin. So a lower state there may have been missed, and the level that skips it isn't settled.", "With r²SCAN, VASP also relaxed the states that are stable or nearly so in a larger supercell, of 240 atoms whose images lie 15.4 Å apart, and corrected them likewise. That changed their energies by −0.07 eV at +2, −0.02 eV at +1, −0.01 eV at 0, +0.01 eV at −1, +0.03 eV at −2, +0.08 eV at −3 and +0.14 eV at −4. HSE06 wasn't run in that cell, and its energies at those charges are given the same changes.", "As the Fermi level rises through the gap, the defect's charge seems to go from +2 to +1, then 0, then −1, then −3, then −4. (+2/+1) lies 3.80 eV above the valence-band top and 2.02 eV below the conduction-band bottom. (+1/0) lies 4.04 eV above the valence-band top and 1.78 eV below the conduction-band bottom. (0/−1) lies 5.23 eV above the valence-band top and 0.59 eV below the conduction-band bottom. (−1/−3) isn't settled, and came out 5.23 eV above the valence-band top and 0.59 eV below the conduction-band bottom. It takes more than one electron at once, but there the charge −2 lies 0.03 eV higher, so near that a negative U isn't shown. (−3/−4) isn't settled, and came out 5.54 eV above the valence-band top and 0.28 eV below the conduction-band bottom.", "Counting from the valence-band top, the study from r²SCAN's energies, in HSE06's gap of 5.80 eV on r²SCAN's structure, has (+2/+1) at 3.66 eV; (+1/0) at 3.99 eV; (0/−1) at 5.08 eV; (−1/−3) at 5.13 eV; (−3/−4) at 5.46 eV. Not all of that study's levels are settled.", "At a charge of +2, its 2 nearest Ta (at first 1.97 to 2.13 Å away) move about 0.25 Å outwards, and its nearest Sc (at first 2.08 Å away) moves about 0.3 Å outwards. At a charge of +1, with one unpaired electron and 41% of the atoms' spin on one Ta, its 2 nearest Ta (at first 1.97 to 2.13 Å away) move about 0.1 Å outwards, and its nearest Sc (at first 2.08 Å away) moves about 0.15 Å outwards. At a charge of 0, its 2 nearest Ta (at first 1.97 to 2.13 Å away) move by under 0.05 Å on average, and its nearest Sc (at first 2.08 Å away) moves by under 0.05 Å on average. At a charge of −1, with one unpaired electron and 70% of the atoms' spin on two Ta, its 2 nearest Ta (at first 1.97 to 2.13 Å away) move about 0.1 Å inwards, and its nearest Sc (at first 2.08 Å away) moves by under 0.05 Å on average. At a charge of −3, with one unpaired electron and 77% of the atoms' spin on two Ta, its 2 nearest Ta (at first 1.97 to 2.13 Å away) move about 0.3 Å inwards, and its nearest Sc (at first 2.08 Å away) moves about 0.05 Å inwards.", "The defect's own relaxation in HSE06 gained 0.01 eV at +2, 0.02 eV at +1, 0.01 eV at 0, 0.02 eV at −1, 0.03 eV at −2, 0.02 eV at −3 and 0.03 eV at −4.", "At a charge of +1 the defect can capture a hole from the valence-band top, which frees 3.80 eV. The atoms then move, by 3.7 amu^½ Å in mass-weighted distance, and give 1.28 eV to phonons, so the emission peaks at 2.52 eV. Of that relaxation, 0.33 eV is the correction for the cell's size, mostly for the ions' polarisation beyond it. The motion and its forces are only those within the cell. By the forces that set off that motion, the phonons' mean energy is 56 meV, and so the Huang–Rhys factor is 23. That makes the band 0.63 eV wide at half its height in the cold, and 0.71 eV at 300 K. The two states' parabolas cross 1.2 eV up, which is the classical barrier to capture without light. Any error in HSE06's gap passes into these energies. Stiff modes rule the phonons' mean energy, so the Huang–Rhys factor is a lower bound. In our one test, HSE06 put the emission of C in GaN 0.6 eV too low.", "That near the conduction-band bottom, and at so high a charge, (−3/−4) may not lie in the gap at all, given the error of the correction for the cell's size. At a charge of −3 or −4 the defect has more electrons than its kind usually holds. The extra electrons may be trapped on the host's atoms beside it, and no run shows whether they would be lower if trapped far away.", "The levels on the other site are only for information, and are from r²SCAN's energies in the first supercell, counted from HSE06's valence-band top. On O1 it costs 0.09 eV more in mid-gap, and has (+2/+1) at 3.75 eV; (+1/0) at 4.28 eV; (0/−1) at 5.02 eV; (−1/−2) at 5.39 eV; (−2/−3) at 5.52 eV. Another site is within 0.1 eV of the cheapest somewhere in the gap, and its donor level may differ from the reported site's by over 0.25 eV, so the real crystal may have both sites' levels.", "The remaining notes are on the crystal's structure and ground state.", "Learned potentials relaxed some other structures of this formula and put them higher, and DFT didn't calculate them, so one may still be lower."]}, "run_times": {"this_property": ["Our DFT code, r²SCAN single point (12 atoms, 72 k-points): 14 s on 4 vCPUs (AMD EPYC 7R43).", "Our DFT code, HSE06 single point with band energies (12 atoms, 40 k-points, bands at 13 k-points): 68 s on 16 vCPUs (AMD EPYC).", "Our DFT code, r²SCAN single point with band energies (12 atoms, 144 k-points, bands at 4 k-points): 10 s on 4 vCPUs (AMD EPYC).", "Our DFT code, r²SCAN DFPT Γ-point phonons, permittivity and Born charges with their ground state (12 atoms, 72 k-points, further k-points of its own for the field's response): 18 s on 16 vCPUs (AMD EPYC).", "pydefect, finite-size charge corrections, 52 runs: 2 to 4 s each on 4 vCPUs, summing to 2.3 min.", "Its runs, timed or not, include those on the perfect crystal, and the semilocal search for the defect's structures."]}}